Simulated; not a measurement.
{"formula": "IrP2", "space_group": "P2_1/c", "property": "point defect", "of": {"defect": "N on P's site", "site": ["P", "4e", 0.1654, 0.1235, 0.8119]}, "method": {"name": "HSE06 supercell at one k-point, with the atoms held where r²SCAN left them after a search in PBEsol, and corrected for its size", "program": "VASP 6.6.1, with our DFT code for the band gap and the permittivities, and pydefect 0.10.1 for the correction"}, "notes": ["VASP then ran HSE06 on three of the defect's structures and on the perfect cell, with the atoms held. Those are the states that were stable in r²SCAN or might become so, and the hybrid hasn't tested any other charge. The valence-band top is the perfect cell's highest level, moved by r²SCAN's step from its k-point to the true top, and the gap of 1.2 eV is HSE06's by our DFT code. These values leave out spin–orbit coupling, which hardly changes the ground state's gap.", "An electron that might trap itself beside it wasn't sought. Only the nearest neighbours are listed, so longer bonds may be left out."], "values": {"host_band_gap_eV": 1.17, "stable_charges": [0], "transition_levels": []}, "structure": {"cell": {"a": 5.771, "b": 5.806, "c": 5.87, "beta": 111.32}, "sites": [["Ir", "4e", 0.2278, 0.0011, 0.2085], ["P", "4e", 0.1654, 0.1235, 0.8119], ["P", "4e", 0.3422, 0.6183, 0.1298]], "relaxed_in": "r²SCAN", "starting_structure": "a calculated one from the Materials Project"}, "ground_state": {"method": "r²SCAN", "program": "our DFT code", "energy_above_hull_meV_per_atom": 0, "magnetic_order": "none"}, "notes_on_the_results": {"notes": ["Charges from +2 to −2 were calculated, in a supercell of 72 atoms whose images lie 11.0 Å apart. There, at one mean-value k-point, away from Γ, VASP relaxed 18 defect structures with PBEsol, and then, with r²SCAN, the best at each charge that the defect held. A relaxation stops, often at its first step in the second functional, once it is predicted to gain under 4 meV more in the first or 8 meV in the second, and that gain is counted. One that runs out of steps may have up to 50 meV left. The size correction (after Kumagai and Oba) uses a static permittivity of 20 to 22 by axis. Of two sites it is on the one that is lowest at a charge of 0, by 0.22 eV in PBEsol. Its other charges were started only there, and on another site its levels may differ.", "The defect is neutral at every Fermi level, with no level found in the gap. No positive state was found to be stable in the gap. No negative state was found to be stable in the gap (though the crossing (0/−1) lies only 0.12 eV inside the conduction band).", "Counting from the valence-band top, the study from r²SCAN's energies, in the same gap, has no level in the gap.", "At a charge of 0, it has 1 P at 1.85 Å and 3 Ir at 2.22 to 2.36 Å, where P had 1 P at 2.22 Å and 3 Ir at 2.33 Å.", "The remaining notes are on the crystal's structure and ground state.", "At its size, the gap in r²SCAN is typically 20 to 40% too narrow, by our tests, and can be under half the real one."], "on_the_method": {"known_error": "This sort of defect wasn't checked systematically, but donors' levels deeper than 0.1 eV were 0.3 eV from measured ones on average, and anion vacancies' 0.5 eV."}}, "run_times": {"this_property": ["Our DFT code, r²SCAN single point (12 atoms, 48 k-points): 7 s on 4 vCPUs (AMD EPYC).", "Our DFT code, HSE06 single point with band energies (12 atoms, 80 k-points, bands at 5 k-points): 1.7 min on 16 vCPUs (AMD EPYC).", "Our DFT code, r²SCAN single point with band energies (12 atoms, 96 k-points, bands at 4 k-points): 13 s on 4 vCPUs (AMD EPYC).", "Our DFT code, r²SCAN DFPT Γ-point phonons, permittivity and Born charges with their ground state (12 atoms, 80 k-points, further k-points of its own for the field's response): 34 s on 16 vCPUs (AMD EPYC).", "pydefect, finite-size charge corrections, 19 runs: 1 to 3 s each on 4 vCPUs (AMD EPYC), summing to 36 s.", "Its runs, timed or not, include those on the perfect crystal, and the semilocal search for the defect's structures."]}}